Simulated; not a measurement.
{"formula": "CsRbAuF6", "space_group": "Cm", "property": "Mössbauer parameters", "of": {"nucleus": "197Au"}, "method": {"name": "r²SCAN", "program": "dft", "known_error": "Those of linear gold(I) were 11 to 38% too small, and those of square-planar gold(III) up to 1.9 mm/s off, most of all where the measured one is near zero. These runs use the DFT code's usual PAW data, as the ground state did."}, "notes": ["The hyperfine field rests on the calculated magnetic order, leaves out its orbital and dipolar parts, which can be as large, and isn't given as a value. It has hardly been tested at this nucleus, and may be several times off.", "Spin–orbit coupling is left out, which can move the gradients at and beside Au. In our tests it moved some heavy elements' by next to nothing, and Bi's in Bi₂Se₃ by over half.", "The gradients are those of the magnetic state, whose order, uneven filling of the orbitals or slight distortion can give a site a gradient or an asymmetry that the structure's symmetry forbids.", "The remaining notes are on the crystal's structure and ground state.", "r²SCAN can choose the wrong magnetic order, or give one to a crystal that really has none."], "caution": "The crystal's structure or ground state is in some doubt; see the notes after the results.", "values": {"sites": {"Au": {"isomer_shift_mm_per_s": null, "quadrupole_splitting_mm_per_s": -2.76, "Vzz_1e21_V_per_m2": -26.0, "asymmetry": 0.07, "Vzz_axis": "towards a neighbouring F", "contact_hyperfine_field_T": null}}}, "structure": {"cell": {"a": 10.976, "b": 6.035, "c": 4.908, "beta": 89.87}, "sites": [["Cs", "2a", 0, 0, 0], ["Rb", "2a", 0.344, 0, 0.5746], ["Au", "2a", 0.6712, 0, 0.2918], ["F", "2a", 0.497, 0, 0.0806], ["F", "2a", 0.8409, 0, 0.5132], ["F", "4b", 0.1006, 0.2684, 0.5169], ["F", "4b", 0.2435, 0.2665, 0.0711]], "relaxed_in": "r²SCAN", "starting_structure": "a calculated one from the Alexandria database"}, "ground_state": {"method": "r²SCAN", "program": "dft", "energy_above_hull_meV_per_atom": 6, "magnetic_order": "antiferromagnetic"}, "notes_on_the_results": {"notes": ["The parameters are for atoms at rest. Velocities are for the γ ray of 77.3 keV. The splitting has the sign of eQVzz, for the ground level's tabulated quadrupole moment Q of +547 mb (Stone, IAEA, INDC(NDS)-0833, 2021).", "At Au the isomer shift comes out as −1.26 mm/s.", "At Au the calculation gives a contact hyperfine field of size 41.4 T.", "By Löwdin's projections in the DFT code, Au's d orbitals hold 8.55 electrons, and dxy + dx²−y² − (dxz + dyz)/2 − dz² is −0.48, with z along the axis of Vzz. These counts move charge from anions to cations, so they compare only between sites with like neighbours, and to about 0.03 electron. A positive imbalance makes Vzz more positive, but uneven p orbitals, which aren't counted, often outweigh it.", "The isomer shift is against a source in Pt, from the density at the nucleus by a straight line that is fitted to the measured shifts of 12 sites. It misses those by nearly a fifth of their range, so the shift isn't given as a value.", "The remaining notes are on the crystal's structure and ground state.", "Without a U, the gap in r²SCAN of a compound with moments on an open d shell can be several times too narrow."]}, "run_times": {"this_property": ["r²SCAN single point with electric field gradients (18 atoms, 120 k-points, spin-polarised): 1.8 min on 4 vCPUs (Intel Xeon).", "r²SCAN single point (18 atoms, 120 k-points, spin-polarised): 81 s on 16 vCPUs (Intel Xeon).", "Together these used 29 vCPU-minutes."]}}